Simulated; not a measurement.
{"formula": "CrP2F", "space_group": "Cmcm", "property": "a calculation that gave no result", "of": {"calculation": "magnetocrystalline anisotropy", "settings": {"functional": "r2SCAN", "self-consistent": false}}, "method": {"name": "magnetocrystalline anisotropy, for the crystal as relaxed in r²SCAN", "program": "dft"}, "notes": ["The remaining notes are on the crystal's structure and ground state.", "r²SCAN can give a metal moments that are too large, or that the real one lacks, and can choose the wrong order."], "caution": "The crystal's structure or ground state is in some doubt; see the notes after the results.", "structure": {"cell": {"a": 4.062, "b": 5.323, "c": 11.687}, "sites": [["Cr", "4c", 0, 0.1909, 0.25], ["P", "8f", 0, 0.1941, 0.0351], ["F", "4c", 0, 0.7111, 0.25]], "relaxed_in": "r²SCAN", "starting_structure": "a calculated one from the Alexandria database"}, "ground_state": {"method": "r²SCAN", "program": "dft", "energy_above_hull_meV_per_atom": 366, "magnetic_order": "antiferromagnetic"}, "notes_on_the_results": {"notes": ["The anisotropy is not settled, since the spins' response to spin–orbit coupling comes out unstable. An unstable response may be the method's fault, or the calculated collinear order may be no minimum.", "The remaining notes are on the crystal's structure and ground state.", "The crystal's relaxation began in space group I-42d with 8 atoms in the primitive cell, and didn't keep that symmetry.", "Against the structure on which the magnetic orders were first compared, the lowest one's relaxation strains the crystal by up to 21.0% and shifts atoms by up to 0.87 Å."]}, "run_times": {"this_calculation": ["r²SCAN single point with force-theorem magnetic anisotropy, stopped by an error, 3 runs (16 atoms, 189 k-points, spin-polarised): 84 s to 2.1 min each on 16 vCPUs (AMD EPYC), summing to 5.0 min."]}}